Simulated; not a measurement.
{"formula": "Hf3GeO8", "space_group": "P-43m", "property": "Seebeck coefficient against doping and temperature", "of": {"carriers": "holes"}, "method": {"name": "Boltzmann equation at a constant relaxation time, on r²SCAN's bands with spin–orbit coupling", "program": "The DFT code and BoltzTraP2 26.3.1"}, "notes": ["BoltzTraP2 interpolated the bands from 76 k-points that symmetry leaves distinct, and misses further points near the edges by about 1 meV.", "Each mass is that of one parabolic band with as many holes and the same conductivity or Seebeck coefficient.", "While one sign of carrier conducts, the coefficient depends on how the relaxation time changes with energy, and not on its length. The second set of values has scattering in proportion to the density of states, which in doped crystals missed measurements by more, nearly always falling short, and sometimes had the wrong sign.", "Doping only moves the Fermi level in the static crystal's bands, which is crude at 10²¹ per cm³. Phonon drag and polarons are left out, and whether the crystal can be so doped or so heated isn't calculated.", "The remaining notes are on the crystal's structure and ground state.", "The gap in r²SCAN is typically 20 to 30% too narrow, by our tests."], "caution": "Some of these results are doubtful; see the notes after them.", "values": {"net_doping_per_cm3": [1e+18, 1e+19, 1e+20, 1e+21], "seebeck_coefficient_microvolt_per_K": {"300 K": [854, 656, 458, 260], "600 K": [896, 697, 499, 299], "900 K": [911, 713, 514, 314]}, "seebeck_coefficient_with_scattering_by_density_of_states_microvolt_per_K": {"300 K": [865, 666, 469, 277], "600 K": [922, 724, 525, 326], "900 K": [937, 739, 541, 341]}, "conductivity_over_relaxation_time_1e18_per_ohm_m_s": {"300 K": [0.0055, 0.055, 0.55, 5.5], "600 K": [0.0053, 0.053, 0.53, 5.3], "900 K": [0.0051, 0.051, 0.51, 5.1]}, "fermi_level_below_the_valence_band_top_eV": {"300 K": [-0.2, -0.14, -0.08, -0.02], "600 K": [-0.44, -0.32, -0.2, -0.08], "900 K": [-0.69, -0.51, -0.33, -0.15]}, "conductivity_mass_in_electron_masses": {"300 K": [5.1, 5.1, 5.1, 5.2], "600 K": [5.3, 5.3, 5.3, 5.3], "900 K": [5.5, 5.5, 5.5, 5.6]}, "seebeck_mass_in_electron_masses": {"300 K": [16, 16, 16, 16], "600 K": [11, 11, 11, 11], "900 K": [8.5, 8.5, 8.4, 8.2]}, "highest_power_factor_over_relaxation_time_1e10_W_per_m_K2_s": {"300 K": 37, "600 K": 47, "900 K": 50}, "doping_at_that_power_factor_per_cm3": {"300 K": 1e+21, "600 K": 1e+21, "900 K": 1e+21}, "seebeck_coefficient_at_that_power_factor_microvolt_per_K": {"300 K": 260, "600 K": 299, "900 K": 314}, "gap_of_these_bands_eV": 4.89}, "structure": {"cell": {"a": 5.036}, "sites": [["Hf", "3c", 0, 0.5, 0.5], ["Ge", "1a", 0, 0, 0], ["O", "4e", 0.2043, 0.2043, 0.2043], ["O", "4e", 0.6997, 0.6997, 0.6997]], "relaxed_in": "r²SCAN", "starting_structure": "a calculated one from the Alexandria database"}, "ground_state": {"method": "r²SCAN", "program": "dft", "energy_above_hull_meV_per_atom": 13, "magnetic_order": "none"}, "notes_on_the_results": {"notes": ["The holes are so heavy that they may hop rather than move in bands, which the calculation assumes.", "The bands have a gap of 4.89 eV, against a gap of 4.90 eV without spin–orbit coupling.", "Within 0.3 eV of their top, the valence bands have maxima at X (3 valleys, shared by 2 bands) and at Γ (one valley, 0.04 eV lower). Valleys with a barrier of under 15 meV between them count as one.", "The highest power factor is sought among the dopings of 10¹⁷ to 10²¹ per cm³ that give the coefficient the carriers' own sign, and leave the Fermi level within 0.5 eV of the gap. At 300, 600 and 900 K it is still rising at one of those limits."], "on_the_method": {"known_error": "In our only tests with gaps over 1 eV in r²SCAN, on three oxides and TiCoSb, whose gaps reach 2.2 eV, it fell short of all 14 measured coefficients, typically by a third."}}, "run_times": {"this_property": ["r²SCAN+SOC single point with band energies, 2 runs (12 atoms, 5×5×5 k-mesh): 14 s (bands at 28 k-points) and 27 s (bands at 84 k-points) on 16 vCPUs (AMD EPYC).", "BoltzTraP2, band interpolation and Boltzmann transport (12 atoms, 24 bands, 76 irreducible k-points): 9 s on 4 vCPUs (Intel Xeon).", "BoltzTraP2, band interpolation and search for valleys (12 atoms, 24 bands, 76 irreducible k-points): 3 s on 4 vCPUs (Intel Xeon).", "Together these used 12 vCPU-minutes."]}}